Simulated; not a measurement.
{"series": "Binding of NH₂OH, to give Ga(III) with n × hydroxylamine, at a net charge of +3", "what_changes": "the number of ligands, n", "about": "These values are gathered from the members' own records, and the series may have further members that aren't given here. A pair of members is compared in the methods that have both. The methods disagree on it if two put it in opposite orders, each by more than any stated margin, and it's otherwise too close to tell if one is within that margin. Signs are counted likewise. A percentage is null where the mean size is within the margin. Agreement between methods doesn't show that they're right.", "quantities": [{"quantity": "log₁₀ K of binding, with 12 outer waters", "methods_and_checks": ["Single points in def2-TZVPD and SMD water, with any CCSD(T) in a local approximation (DLPNO) and near its basis limit, on B3LYP-D4's structures and vibrations of the lowest forms that a learned potential proposed, at 25 °C. Any CCSD(T) has ωB97M-V's outer waters. All methods share their arrangements, which scatter by about 6 kJ/mol a solute, so small differences between members may be chance. Against 553 binding constants that were measured, or follow from measured constants, ωB97M-V's values with 12 outer waters were 2.5 powers of ten off on average (50% of their mean size), with a mean error of +1.8. The other methods' average misses were: PBE0-D3(BJ) 3.3, r²SCAN-D4 2.9, CCSD(T) 2.5 (on 131). Between like-charged cases that differ only in the ion or the ligand, the 2741 changes were off by 67% of their measured mean size, and 92% of the 1754 of a power of ten or more had the right sign. Within one oxidation state, the 2708 changes were off by 67% of their measured mean size, and 92% of the 1736 of a power of ten or more had the right sign. The check of ωB97M-V, whose marks were 2 powers of ten, 50% and 85%, was missed."], "members": [{"member": "n = 1", "note": "[Ga(H₂O)₆]³⁺ + NH₂OH ⇌ [Ga(NH₂OH)(H₂O)₅]³⁺ + H₂O.", "ωB97M-V": 2.8, "PBE0-D3(BJ)": 3.7, "r²SCAN-D4": 3.0, "CCSD(T)": 3.2}, {"member": "n = 2", "note": "[Ga(NH₂OH)(H₂O)₅]³⁺ + NH₂OH ⇌ [Ga(NH₂OH)₂(H₂O)₄]³⁺ + H₂O.", "ωB97M-V": 5.1, "PBE0-D3(BJ)": 6.6, "r²SCAN-D4": 6.3, "CCSD(T)": 5.6}, {"member": "n = 3", "note": "[Ga(NH₂OH)₂(H₂O)₄]³⁺ + NH₂OH ⇌ [Ga(NH₂OH)₃(H₂O)₃]³⁺ + H₂O.", "ωB97M-V": 0.5, "PBE0-D3(BJ)": 0.8, "r²SCAN-D4": 0.5, "CCSD(T)": 0.6}], "agreement": {"margin": 0.5, "all methods": {"on_each_member's_sign": {"agree": 2, "disagree": 0, "too_close_to_tell": 1}, "on_each_pair's_order": {"agree": 3, "disagree": 0}}, "PBE0-D3(BJ) against ωB97M-V": {"on_each_member's_sign": {"agree": 2, "disagree": 0, "too_close_to_tell": 1}, "on_each_pair's_order": {"agree": 3, "disagree": 0}, "mean_difference": 0.9, "mean_absolute_difference_as_percent_of_the_mean_size": 32.1, "mean_absolute_difference_in_changes_between_members_as_percent_of_their_mean_size": 26.1}, "r²SCAN-D4 against ωB97M-V": {"on_each_member's_sign": {"agree": 2, "disagree": 0, "too_close_to_tell": 1}, "on_each_pair's_order": {"agree": 3, "disagree": 0}, "mean_difference": 0.467, "mean_absolute_difference_as_percent_of_the_mean_size": 16.7, "mean_absolute_difference_in_changes_between_members_as_percent_of_their_mean_size": 26.1}, "CCSD(T) against ωB97M-V": {"on_each_member's_sign": {"agree": 2, "disagree": 0, "too_close_to_tell": 1}, "on_each_pair's_order": {"agree": 3, "disagree": 0}, "mean_difference": 0.333, "mean_absolute_difference_as_percent_of_the_mean_size": 11.9, "mean_absolute_difference_in_changes_between_members_as_percent_of_their_mean_size": 8.7}}}, {"quantity": "log₁₀ K of binding, with no outer waters", "methods_and_checks": ["Single points in def2-TZVPD and SMD water, with any CCSD(T) in a local approximation (DLPNO) and near its basis limit, on B3LYP-D4's structures and vibrations of the lowest forms that a learned potential proposed, at 25 °C. Each species' form was chosen by ωB97M-V, allowing for outer waters, and so needn't be its lowest without them, or in another method. Against 553 binding constants that were measured, or follow from measured constants, ωB97M-V's values with no outer waters were 9.3 powers of ten off on average (185% of their mean size), with a mean error of +9.3. The other methods' average misses were: PBE0-D3(BJ) 10.0, r²SCAN-D4 10.1, LC-ωPBE-D3(BJ) 10.4, CCSD(T) 9.1 (on 188). Between like-charged cases that differ only in the ion or the ligand, the 2741 changes were off by 121% of their measured mean size, and 93% of the 1754 of a power of ten or more had the right sign. Within one oxidation state, the 2708 changes were off by 120% of their measured mean size, and 93% of the 1736 of a power of ten or more had the right sign. The check of ωB97M-V, whose marks were 2 powers of ten, 50% and 85%, was missed."], "members": [{"member": "n = 1", "note": "[Ga(H₂O)₆]³⁺ + NH₂OH ⇌ [Ga(NH₂OH)(H₂O)₅]³⁺ + H₂O.", "ωB97M-V": 5.6, "PBE0-D3(BJ)": 6.3, "r²SCAN-D4": 6.4, "LC-ωPBE-D3(BJ)": 6.3, "CCSD(T)": 5.9}, {"member": "n = 2", "note": "[Ga(NH₂OH)(H₂O)₅]³⁺ + NH₂OH ⇌ [Ga(NH₂OH)₂(H₂O)₄]³⁺ + H₂O.", "ωB97M-V": 5.1, "PBE0-D3(BJ)": 5.8, "r²SCAN-D4": 5.8, "LC-ωPBE-D3(BJ)": 5.8, "CCSD(T)": 5.5}, {"member": "n = 3", "note": "[Ga(NH₂OH)₂(H₂O)₄]³⁺ + NH₂OH ⇌ [Ga(NH₂OH)₃(H₂O)₃]³⁺ + H₂O.", "ωB97M-V": 4.5, "PBE0-D3(BJ)": 5.6, "r²SCAN-D4": 5.7, "LC-ωPBE-D3(BJ)": 5.4, "CCSD(T)": 4.7}], "agreement": {"margin": 0.5, "all methods": {"on_each_member's_sign": {"agree": 3, "disagree": 0}, "on_each_pair's_order": {"agree": 1, "disagree": 0, "too_close_to_tell": 2}}, "PBE0-D3(BJ) against ωB97M-V": {"on_each_member's_sign": {"agree": 3, "disagree": 0}, "on_each_pair's_order": {"agree": 1, "disagree": 0, "too_close_to_tell": 2}, "mean_difference": 0.833, "mean_absolute_difference_as_percent_of_the_mean_size": 16.4, "mean_absolute_difference_in_changes_between_members_as_percent_of_their_mean_size": 36.4}, "r²SCAN-D4 against ωB97M-V": {"on_each_member's_sign": {"agree": 3, "disagree": 0}, "on_each_pair's_order": {"agree": 1, "disagree": 0, "too_close_to_tell": 2}, "mean_difference": 0.9, "mean_absolute_difference_as_percent_of_the_mean_size": 17.8, "mean_absolute_difference_in_changes_between_members_as_percent_of_their_mean_size": 45.5}, "LC-ωPBE-D3(BJ) against ωB97M-V": {"on_each_member's_sign": {"agree": 3, "disagree": 0}, "on_each_pair's_order": {"agree": 1, "disagree": 0, "too_close_to_tell": 2}, "mean_difference": 0.767, "mean_absolute_difference_as_percent_of_the_mean_size": 15.1, "mean_absolute_difference_in_changes_between_members_as_percent_of_their_mean_size": 18.2}, "CCSD(T) against ωB97M-V": {"on_each_member's_sign": {"agree": 3, "disagree": 0}, "on_each_pair's_order": {"agree": 2, "disagree": 0, "too_close_to_tell": 1}, "mean_difference": 0.3, "mean_absolute_difference_as_percent_of_the_mean_size": 5.9, "mean_absolute_difference_in_changes_between_members_as_percent_of_their_mean_size": 18.2}}}, {"quantity": "the product's shortest bond from the centre to that ligand, in Å", "methods_and_checks": ["B3LYP-D4 in C-PCM water, with no outer waters. Each species' form was chosen by ωB97M-V, allowing for outer waters, and so needn't be its lowest without them, or in another method."], "members": [{"member": "n = 1", "note": "In [Ga(NH₂OH)(H₂O)₅]³⁺.", "B3LYP-D4": 1.917}, {"member": "n = 2", "note": "In [Ga(NH₂OH)₂(H₂O)₄]³⁺.", "B3LYP-D4": 1.927}, {"member": "n = 3", "note": "In [Ga(NH₂OH)₃(H₂O)₃]³⁺.", "B3LYP-D4": 1.96}]}]}